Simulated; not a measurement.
{"material": "amorphous SiO₂/largely crystalline HfO₂ with an oxide layer of 50% Li and 50% Ti", "family": "dipole layers between amorphous silica and largely crystalline hafnia", "design": {"dopant": "Li", "codopant": "Ti", "share": 50}, "added_cations_1e14_per_cm2": {"Li": 3.63, "Ti": 3.63}, "method": "Learned potentials made this structure. NEP89 quenched the two films, and PET-MAD relaxed them, and then, with every mass set to 25 u, melted the middle of the stack at 5000 K, held it at 3200 K for 4.5 ps, cooled it to 1400 K in 9 ps and then to 100 K, and relaxed it. r²SCAN at 500 eV (PAW, Γ point, dipole correction) then relaxed it for up to 12 steps, towards 0.12 eV/Å. Atoms tagged 0 stayed where the potentials put them, and those tagged 2 moved as one body. The undoped stacks' and crystalline oxides' values were calculated beforehand in the DFT code, with the same PAW files. A threshold shift is the vacuum step of a blank, which is the same stack with a layer of HfO₂, less this stack's.", "check_against_measurements": "This method missed its check: for six elements, differences between mean shifts were 0.32 V off, where 0.25 was allowed and predicting no change gives 0.44. That supports a large change's direction, and not its size. The other quantities are unchecked. No measured shift was compared for Li. Measured with Ti alone, in other stacks: about +0.25 V for 1 nm of its oxide (Maeng et al., Applied Physics Letters 96, 082905, 2010).", "limits": "There is no silicon channel, gate metal or fixed charge, and the layer was put at the interface by hand. The potentials have no explicit long-range electrostatics. PET-MAD's energies favour large dipoles more than r²SCAN's do, so it probably exaggerates differences between layers. The slab's free faces can set its gap. The melt's height is fixed by an assumed volume for each oxide, which the added thickness mostly repeats.", "note": "This is one small glass. Its step scatters from glass to glass by 0.6 to 1.2 V, depending on the layer, so only the mean of many is a prediction. A state's shares are as the DFT code divides it among the atoms, and another division would give other shares.", "zero_of_the_shifts": "The blank only adds HfO₂ to HfO₂, which should shift nothing, yet its vacuum step lies 0.26 ± 0.05 V from that of the stack with no layer, for an unknown cause. So the zero of these shifts is unsure by about that much, and those from the blank were mostly more negative than the measured ones.", "threshold_shift_of_all_cells_V": {"mean": -0.652, "standard_error": 0.075, "cells": 128, "mean_from_the_stack_with_no_layer": -0.387}, "r2SCAN": {"vacuum_step_hafnia_less_silica_eV": -0.215, "slab_gap_eV": 2.467, "highest_filled_state_shares": {"O": 0.95, "Si": 0.0, "Hf": 0.05, "Li": 0.0, "Ti": 0.0}, "lowest_empty_state_shares": {"O": 0.17, "Si": 0.0, "Hf": 0.03, "Li": 0.0, "Ti": 0.8}, "threshold_shift_V": -0.552, "largest_force_left_eV_per_angstrom": 0.378, "dopants": {"Li": {"effective_coordination_number": 3.05, "oxygen_bond_angstrom": 2.002, "share_of_its_oxygens_on_Si": 0.5, "share_of_its_oxygens_on_Hf": 0.5}, "Ti": {"effective_coordination_number": 4.41, "oxygen_bond_angstrom": 1.89, "share_of_its_oxygens_on_Si": 0.25, "share_of_its_oxygens_on_Hf": 0.75}}, "Si_O_Si_bridges": 45, "oxygens_on_one_Si": 7, "O_O_bonds": 0}, "structure_from_the_learned_potentials": {"cell_angstrom": [10.5, 10.5, 28.0], "elements": "O Si Si O O Si Si O O Si O O O O O O Si Si O O O O O Si O O O O O Si O O Si Si Si O O O O O Si O Si O O Si O Si O O O O O O Si Si Si O Si O Si O O O O O Si Si Si O O O O O Hf O O O O O Hf O Hf O Hf O O O O Hf O O O O O Hf O Hf Hf O Hf O O Hf Hf O O O O Hf O O Hf O O Hf Hf O Hf Hf O Hf Hf O O O Hf O O O O Hf O Hf O O Hf Hf O O O O O O O O O O Li Li O Li Ti O Ti O O Ti O Li Ti O", "tags": "100010010110110111110011000011111010011100101100100110011100101100100111222212212121221211222221122221211212112212211212111111212112211222111111111111111111111111", "positions_angstrom": [[0.567, 1.769, 10.093], [0.858, 0.258, 6.444], [0.683, 7.931, 6.096], [0.767, 7.976, 7.726], [9.807, 0.246, 11.923], [5.648, 7.048, 6.351], [1.409, 3.101, 6.509], [4.43, 5.872, 12.941], [6.904, 7.275, 5.298], [3.535, 1.405, 11.644], [0.342, 7.965, 11.908], [8.52, 2.298, 7.972], [5.074, 1.94, 11.998], [6.819, 0.023, 11.919], [2.857, 6.079, 7.816], [3.261, 0.016, 12.367], [3.349, 5.042, 13.822], [6.561, 1.513, 12.623], [7.845, 8.045, 11.18], [1.969, 8.886, 9.969], [10.346, 3.455, 6.251], [1.143, 9.414, 5.562], [2.297, 2.468, 11.99], [9.859, 0.675, 10.37], [4.306, 6.373, 5.695], [8.108, 4.556, 6.75], [7.948, 8.412, 7.383], [8.141, 2.042, 5.498], [8.34, 1.318, 10.114], [8.089, 2.774, 9.409], [8.55, 5.488, 11.944], [1.435, 6.39, 10.16], [4.605, 6.856, 11.612], [8.178, 8.204, 5.762], [6.602, 9.151, 11.038], [1.36, 10.481, 7.967], [1.685, 6.778, 5.568], [3.259, 1.554, 10.004], [6.436, 9.442, 9.424], [2.985, 7.677, 12.067], [8.206, 0.493, 6.052], [6.148, 6.028, 7.499], [8.817, 3.858, 11.852], [6.993, 0.261, 7.147], [1.36, 2.638, 14.364], [1.704, 7.723, 11.069], [1.627, 2.932, 8.096], [8.802, 3.104, 6.575], [10.036, 9.787, 9.514], [5.395, 8.51, 7.08], [6.852, 3.969, 9.001], [9.075, 3.72, 10.252], [4.006, 6.177, 10.184], [9.749, 0.4, 6.566], [2.838, 5.842, 6.222], [1.975, 2.527, 9.618], [7.677, 6.435, 10.853], [6.144, 6.035, 11.162], [6.639, 9.308, 7.815], [1.596, 1.596, 5.876], [1.33, 3.343, 12.923], [2.412, 4.269, 5.936], [5.293, 8.364, 11.596], [7.573, 2.831, 12.215], [9.667, 7.594, 5.573], [8.064, 9.692, 5.057], [2.67, 5.637, 9.416], [0.899, 9.18, 8.817], [7.376, 5.182, 8.067], [8.068, 6.116, 9.267], [10.22, 3.51, 12.596], [2.553, 4.084, 9.921], [4.609, 6.619, 21.131], [4.279, 8.368, 22.942], [3.13, 10.119, 22.516], [7.088, 4.869, 22.896], [3.864, 3.546, 14.138], [9.532, 8.372, 22.939], [7.13, 10.122, 20.937], [1.506, 6.511, 17.498], [0.466, 1.369, 21.41], [9.844, 3.557, 17.602], [5.723, 4.868, 21.418], [3.179, 4.269, 18.839], [3.133, 3.119, 22.514], [1.835, 4.874, 22.892], [0.888, 9.971, 16.983], [7.136, 6.613, 20.935], [4.564, 3.15, 16.747], [6.957, 9.96, 18.673], [4.606, 3.119, 21.123], [4.605, 10.122, 21.132], [9.857, 6.623, 21.126], [1.834, 1.369, 22.882], [9.531, 4.874, 22.943], [1.681, 10.175, 18.784], [5.796, 9.872, 17.092], [8.386, 6.619, 22.519], [5.721, 1.371, 21.421], [9.529, 1.365, 22.938], [8.384, 3.12, 22.524], [4.663, 6.493, 17.926], [1.881, 3.123, 20.93], [2.661, 9.294, 13.908], [1.302, 3.358, 18.758], [7.136, 3.12, 20.938], [5.791, 1.227, 19.3], [9.857, 3.123, 21.134], [2.929, 5.669, 15.258], [10.354, 3.217, 15.691], [9.851, 10.119, 21.121], [7.09, 8.369, 22.888], [6.654, 6.621, 18.666], [1.881, 10.116, 20.929], [1.885, 6.619, 20.93], [5.07, 3.016, 18.629], [2.961, 6.466, 18.849], [4.275, 1.374, 22.942], [3.92, 9.618, 16.864], [3.133, 6.618, 22.517], [3.052, 8.6, 18.448], [3.168, 2.33, 15.622], [9.976, 6.957, 18.434], [7.013, 2.662, 17.512], [0.583, 5.111, 19.349], [9.458, 1.337, 15.358], [0.472, 4.873, 21.415], [9.906, 7.584, 16.477], [1.838, 8.371, 22.886], [0.737, 1.448, 19.292], [0.464, 8.436, 19.331], [8.384, 10.118, 22.518], [7.087, 1.373, 22.897], [9.757, 9.748, 16.002], [5.844, 8.404, 19.355], [4.277, 4.865, 22.937], [0.47, 8.373, 21.411], [5.719, 8.37, 21.418], [8.237, 0.127, 17.08], [3.34, 0.396, 15.177], [1.637, 2.963, 16.789], [8.511, 5.532, 18.727], [7.044, 5.698, 16.746], [3.169, 0.759, 17.886], [8.283, 3.507, 15.577], [1.919, 4.878, 12.932], [6.723, 1.408, 14.252], [0.756, 10.078, 14.179], [8.316, 6.793, 15.678], [5.332, 4.566, 10.278], [5.976, 4.688, 19.25], [0.328, 6.232, 13.076], [8.014, 4.215, 17.444], [3.666, 8.394, 15.297], [10.093, 9.318, 13.023], [8.878, 8.947, 14.258], [1.241, 7.634, 14.28], [1.212, 6.494, 15.636], [8.18, 8.134, 18.464], [4.771, 5.342, 16.418], [7.688, 1.715, 15.857], [0.057, 5.179, 15.1]]}, "structure_after_r2SCAN": {"cell_angstrom": [10.5, 10.5, 28.0], "elements": "O Si Si O O Si Si O O Si O O O O O O Si Si O O O O O Si O O O O O Si O O Si Si Si O O O O O Si O Si O O Si O Si O O O O O O Si Si Si O Si O Si O O O O O Si Si Si O O O O O Hf O O O O O Hf O Hf O Hf O O O O Hf O O O O O Hf O Hf Hf O Hf O O Hf Hf O O O O Hf O O Hf O O Hf Hf O Hf Hf O Hf Hf O O O Hf O O O O Hf O Hf O O Hf Hf O O O O O O O O O O Li Li O Li Ti O Ti O O Ti O Li Ti O", "tags": "100010010110110111110011000011111010011100101100100110011100101100100111222212212121221211222221122221211212112212211212111111212112211222111111111111111111111111", "positions_angstrom": [[0.58, 1.765, 10.101], [0.858, 0.258, 6.444], [0.683, 7.931, 6.096], [0.767, 7.976, 7.726], [9.879, 0.179, 11.889], [5.648, 7.048, 6.351], [1.409, 3.101, 6.509], [4.574, 5.968, 12.888], [6.904, 7.275, 5.298], [3.59, 1.518, 11.596], [0.319, 7.901, 11.871], [8.52, 2.298, 7.972], [5.111, 2.1, 11.905], [6.797, 0.138, 11.898], [2.857, 6.079, 7.816], [3.35, 0.106, 12.297], [3.418, 5.246, 13.767], [6.602, 1.686, 12.523], [7.867, 8.147, 11.122], [1.941, 8.914, 9.988], [10.346, 3.455, 6.251], [1.143, 9.414, 5.562], [2.34, 2.504, 12.051], [9.886, 0.66, 10.359], [4.306, 6.373, 5.695], [8.108, 4.556, 6.75], [7.948, 8.412, 7.383], [8.141, 2.042, 5.498], [8.394, 1.352, 10.123], [8.13, 2.801, 9.415], [8.624, 5.601, 11.825], [1.434, 6.407, 10.088], [4.616, 6.919, 11.528], [8.178, 8.204, 5.762], [6.608, 9.238, 11.023], [1.36, 10.481, 7.967], [1.685, 6.778, 5.568], [3.266, 1.615, 9.981], [6.432, 9.506, 9.406], [3.039, 7.599, 11.916], [8.206, 0.493, 6.052], [6.148, 6.028, 7.499], [8.914, 3.986, 11.725], [6.993, 0.261, 7.147], [1.367, 2.924, 14.405], [1.702, 7.701, 11.047], [1.627, 2.932, 8.096], [8.802, 3.104, 6.575], [10.015, 9.791, 9.466], [5.395, 8.51, 7.08], [6.852, 3.969, 9.001], [9.187, 3.781, 10.136], [4.054, 6.108, 10.132], [9.749, 0.4, 6.566], [2.838, 5.842, 6.222], [1.956, 2.545, 9.617], [7.717, 6.541, 10.768], [6.195, 6.135, 11.056], [6.639, 9.308, 7.815], [1.596, 1.596, 5.876], [1.416, 3.485, 12.908], [2.412, 4.269, 5.936], [5.308, 8.434, 11.552], [7.631, 2.968, 12.019], [9.667, 7.594, 5.573], [8.064, 9.692, 5.057], [2.678, 5.628, 9.411], [0.899, 9.18, 8.817], [7.376, 5.182, 8.067], [8.106, 6.154, 9.199], [10.309, 3.692, 12.516], [2.488, 4.094, 9.937], [4.633, 7.529, 20.976], [4.303, 9.278, 22.787], [3.155, 11.029, 22.361], [7.112, 5.779, 22.741], [3.866, 3.776, 14.214], [9.556, 9.282, 22.784], [7.155, 11.032, 20.782], [1.658, 7.283, 17.331], [0.491, 2.279, 21.255], [9.903, 4.431, 17.424], [5.748, 5.778, 21.263], [3.219, 5.142, 18.68], [3.158, 4.028, 22.359], [1.86, 5.784, 22.737], [0.62, 10.862, 16.96], [7.161, 7.523, 20.78], [4.555, 3.566, 16.772], [6.993, 10.847, 18.525], [4.631, 4.029, 20.968], [4.629, 11.032, 20.977], [9.882, 7.532, 20.972], [1.858, 2.279, 22.727], [9.556, 5.784, 22.788], [1.647, 10.985, 18.65], [5.864, 10.568, 16.942], [8.411, 7.529, 22.364], [5.746, 2.281, 21.266], [9.554, 2.275, 22.783], [8.409, 4.03, 22.37], [4.661, 7.645, 17.659], [1.905, 4.033, 20.775], [2.675, 9.832, 14.007], [1.32, 4.242, 18.622], [7.161, 4.029, 20.783], [5.822, 2.105, 19.134], [9.881, 4.033, 20.979], [2.967, 6.151, 15.045], [10.416, 3.872, 15.578], [9.875, 11.029, 20.966], [7.114, 9.279, 22.733], [6.711, 7.545, 18.442], [1.905, 11.026, 20.774], [1.91, 7.528, 20.775], [5.222, 3.932, 18.512], [3.028, 7.261, 18.779], [4.3, 2.284, 22.787], [4.048, 9.97, 16.927], [3.158, 7.528, 22.362], [2.977, 9.359, 18.547], [3.156, 2.673, 15.782], [10.061, 7.776, 18.268], [7.051, 3.689, 17.412], [0.619, 6.032, 19.186], [9.414, 2.039, 15.111], [0.496, 5.783, 21.26], [10.059, 8.229, 16.311], [1.862, 9.281, 22.732], [0.825, 2.324, 19.142], [0.44, 9.296, 19.178], [8.409, 11.028, 22.363], [7.112, 2.283, 22.742], [9.688, 10.503, 15.815], [5.882, 9.301, 19.207], [4.302, 5.775, 22.782], [0.495, 9.283, 21.256], [5.744, 9.28, 21.263], [8.174, 1.064, 16.907], [3.426, 0.765, 15.137], [1.669, 3.669, 16.724], [8.528, 6.416, 18.502], [7.087, 6.643, 16.507], [3.153, 1.264, 17.58], [8.346, 4.249, 15.371], [2.023, 5.004, 12.84], [6.774, 1.786, 14.141], [0.699, 10.542, 14.212], [8.383, 7.715, 15.431], [5.394, 4.617, 10.301], [5.905, 5.751, 19.103], [0.304, 6.234, 12.968], [8.08, 5.153, 17.143], [3.615, 8.754, 15.356], [10.254, 9.343, 13.089], [8.888, 9.248, 14.201], [1.306, 8.216, 14.088], [1.35, 7.093, 15.498], [8.241, 9.05, 18.22], [4.61, 6.989, 15.871], [7.687, 2.462, 15.667], [0.205, 5.769, 14.902]]}, "run_times": ["melt and quench of 2 cells with the learned potential PET-MAD, 64 runs (162 atoms): 2,114 to 5,623 s each on 4 vCPUs (AMD EPYC, Intel Xeon).", "r²SCAN relaxation, 128 runs (162 atoms): 72 to 1,006 s each on 16 vCPUs (AMD EPYC, Intel Xeon).", "HSE06 single point, 4 runs (162 atoms): 407 to 1,090 s each on 16 vCPUs (AMD EPYC, Intel Xeon)."]}